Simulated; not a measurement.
{"formula": "Sc2Nb3Si4", "space_group": "P2_1/c", "property": "electric field gradients and quadrupole couplings", "method": {"name": "r²SCAN", "program": "dft", "known_error": "In our tests on 74 crystals, 83 quadrupole couplings of various elements lay typically 10% from the measured ones, and within 25% four times in five, though small ones can be far off."}, "notes": ["The gradients are for atoms at rest. Vzz is the tensor's principal value of largest size. A coupling is the size of eQVzz/h, for the isotope's tabulated quadrupole moment Q (Stone, IAEA, INDC(NDS)-0833, 2021). A site's number counts its element's sites in the structure's order."], "caution": "Some of these results are doubtful; see the notes after them.", "values": {"sites": {"Sc": {"Vzz_1e21_V_per_m2": -1.24, "asymmetry": 0.74, "isotope": "45Sc", "quadrupole_coupling_size_MHz": 6.62, "highest_NQR_line_MHz": 1.33}, "Nb1": {"Vzz_1e21_V_per_m2": 5.25, "asymmetry": 0.41, "Vzz_axis": "at 83° to its shortest bond (to Si)", "isotope": "93Nb", "quadrupole_coupling_size_MHz": 40.6, "highest_NQR_line_MHz": 6.67}, "Nb2": {"Vzz_1e21_V_per_m2": 3.11, "asymmetry": 0.98, "isotope": "93Nb", "quadrupole_coupling_size_MHz": 24.1, "highest_NQR_line_MHz": 3.68}, "Si1": {"Vzz_1e21_V_per_m2": 2.76, "asymmetry": 0.67}, "Si2": {"Vzz_1e21_V_per_m2": -3.16, "asymmetry": 0.49}}}, "structure": {"cell": {"a": 6.888, "b": 6.898, "c": 6.72, "beta": 108.8}, "sites": [["Sc", "4e", 0.3114, 0.1716, 0.4353], ["Nb", "2a", 0, 0, 0], ["Nb", "4e", 0.2465, 0.6801, 0.2536], ["Si", "4e", 0.0134, 0.1258, 0.6288], ["Si", "4e", 0.4208, 0.5304, 0.6383]], "relaxed_in": "r²SCAN", "starting_structure": "a calculated one from the Alexandria database"}, "ground_state": {"method": "r²SCAN", "program": "dft", "energy_above_hull_meV_per_atom": 0, "magnetic_order": "none"}, "notes_on_the_results": {"notes": ["By Löwdin's projections, Nb1's d orbitals hold 4.41 electrons, and dxy + dx²−y² − (dxz + dyz)/2 − dz² is 0.00, with z along the axis of Vzz; Nb2's d orbitals hold 4.52 electrons, and dxy + dx²−y² − (dxz + dyz)/2 − dz² is +0.02, with z along the axis of Vzz. These counts move charge from anions to cations, so they compare only between sites with like neighbours, and to about 0.03 electron. A positive imbalance makes Vzz more positive, but uneven p orbitals, which aren't counted, often outweigh it.", "At Sc, Si1 and Si2, a coarser mesh of k-points may change the gradient by up to a quarter, or by 0.04 × 10²¹ V/m² where it is small.", "Where the asymmetry is near 1, Vzz's sign and axis say little."]}, "run_times": {"this_property": ["r²SCAN single point with electric field gradients, 2 runs (18 atoms): 16 s (280 k-points) and 28 s (640 k-points) on 16 vCPUs (AMD EPYC).", "r²SCAN single point (18 atoms, 280 k-points): 22 s on 16 vCPUs (AMD EPYC).", "Together these used 18 vCPU-minutes."]}}